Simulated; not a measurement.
{"formula": "Hf2Ni2InSb", "space_group": "Pm", "property": "Mössbauer parameters", "of": {"nucleus": "121Sb"}, "method": {"name": "r²SCAN", "program": "dft", "known_error": "In our tests its isomer shifts missed 16 measured ones by 0.5 mm/s on average, and its quadrupole couplings missed 83 measured ones of various elements, three of them Sb's, by 10% in the median."}, "notes": ["The parameters are for atoms at rest. Velocities are for the γ ray of 37.13 keV. The coupling is eQVzz, for the ground level's tabulated quadrupole moment Q of −543 mb (Stone, IAEA, INDC(NDS)-0833, 2021). A site's number counts its element's sites in the structure's order.", "The isomer shift is against InSb, from the density at the nucleus by a straight line that is fitted to the measured shifts of 16 sites. In our tests that line put InSb itself at +0.47 mm/s, and not at zero. How well it ranks similar crystals hasn't been tested.", "Spin–orbit coupling is left out, which can move the gradients at and beside Hf, In and Sb. In our tests it moved some heavy elements' by next to nothing, and Bi's in Bi₂Se₃ by over half.", "Where the asymmetry is near 1, the signs and Vzz's axis say little.", "The remaining notes are on the crystal's structure and ground state.", "In an intermetallic compound, boride, carbide or silicide of a transition metal, the gap in r²SCAN can be too wide as well as too narrow."], "caution": "The crystal's structure or ground state is in some doubt; see the notes after the results.", "structure": {"cell": {"a": 10.521, "b": 4.301, "c": 10.521, "beta": 109.49}, "sites": [["Hf", "1a", 0, 0, 0], ["Hf", "1a", 0.2446, 0, 0.7415], ["Hf", "1a", 0.491, 0, 0.5072], ["Hf", "1a", 0.7457, 0, 0.2526], ["Hf", "1b", 0.1227, 0.5, 0.3796], ["Hf", "1b", 0.366, 0.5, 0.1286], ["Hf", "1b", 0.625, 0.5, 0.871], ["Hf", "1b", 0.8679, 0.5, 0.6229], ["Ni", "1a", 0.2465, 0, 0.9958], ["Ni", "1a", 0.4987, 0, 0.757], ["Ni", "1a", 0.7373, 0, 0.4931], ["Ni", "1a", 0.9879, 0, 0.2439], ["Ni", "1b", 0.1187, 0.5, 0.627], ["Ni", "1b", 0.3724, 0.5, 0.3759], ["Ni", "1b", 0.6206, 0.5, 0.1267], ["Ni", "1b", 0.8796, 0.5, 0.8807], ["In", "1a", 0.2443, 0, 0.2522], ["In", "1a", 0.7492, 0, 0.7504], ["In", "1a", 0.9925, 0, 0.4992], ["In", "1b", 0.3716, 0.5, 0.6286], ["Sb", "1a", 0.4949, 0, 0.9987], ["Sb", "1b", 0.1225, 0.5, 0.871], ["Sb", "1b", 0.6156, 0.5, 0.3763], ["Sb", "1b", 0.8718, 0.5, 0.1249]], "relaxed_in": "r²SCAN", "starting_structure": "a calculated one from the Open Quantum Materials Database"}, "values": {"sites": {"Sb1": {"isomer_shift_mm_per_s": 2.75, "quadrupole_coupling_mm_per_s": 2.67, "Vzz_1e21_V_per_m2": -6.1, "asymmetry": 0.73, "Vzz_axis": "towards a neighbouring Ni"}, "Sb2": {"isomer_shift_mm_per_s": 2.84, "quadrupole_coupling_mm_per_s": 2.12, "Vzz_1e21_V_per_m2": -4.85, "asymmetry": 0.5, "Vzz_axis": "towards a neighbouring Ni"}, "Sb3": {"isomer_shift_mm_per_s": 2.84, "quadrupole_coupling_mm_per_s": -2.7, "Vzz_1e21_V_per_m2": 6.15, "asymmetry": 0.84, "Vzz_axis": "along c (towards a neighbouring Ni)"}, "Sb4": {"isomer_shift_mm_per_s": 2.83, "quadrupole_coupling_mm_per_s": -2.1, "Vzz_1e21_V_per_m2": 4.79, "asymmetry": 0.0, "Vzz_axis": "towards a neighbouring Ni"}}, "mean_isomer_shift_mm_per_s": 2.82}, "ground_state": {"method": "r²SCAN", "program": "dft", "energy_above_hull_meV_per_atom": 20, "magnetic_order": "none"}, "notes_on_the_results": {"notes": ["By Löwdin's projections, Sb1's valence shell holds 1.49 s and 3.77 p electrons, of which the p orbital along the axis of Vzz holds 1.27 electrons, and the two across it 1.25 each on average; Sb2's valence shell holds 1.47 s and 3.74 p electrons, of which the p orbital along the axis of Vzz holds 1.26 electrons, and the two across it 1.24 each on average; Sb3's valence shell holds 1.48 s and 3.74 p electrons, of which the p orbital along the axis of Vzz holds 1.22 electrons, and the two across it 1.26 each on average. These counts move charge from anions to cations, so they compare only between sites with like neighbours, and to about 0.03 electron. In our tests an imbalance of under 0.2 electron followed the gradient poorly. In a few test crystals an s electron was worth about −19 mm/s of shift, and a p electron +1.", "The remaining notes are on the crystal's structure and ground state.", "The crystal lies 20 meV per atom above another structure of this formula, one from OQMD in space group I-42d.", "The ground state's band edges weren't searched for again with spin–orbit coupling, so its gap with that may be too wide."]}, "run_times": {"this_property": ["r²SCAN single point with electric field gradients (24 atoms, 84 k-points): 91 s on 16 vCPUs (Intel Xeon).", "r²SCAN single point (24 atoms, 84 k-points): 2.2 min on 16 vCPUs (Intel Xeon).", "Together these used 59 vCPU-minutes."]}}